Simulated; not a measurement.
{"formula": "PdSnS4", "space_group": "C2/m", "property": "effective masses", "method": {"name": "r²SCAN+rVV10 without spin–orbit coupling or phonons, as the bare bands' conductivity masses, averaged over each edge's carriers at 300 K", "program": "The DFT code and BoltzTraP2 26.3.1"}, "notes": ["The layers lie in the bc plane.", "A carrier's mass is the harmonic mean over directions.", "The distance to the next band is the least at one k-point, among the states within 0.1 eV of the edge.", "Coordinates of k are in the reciprocal axes of the conventional cell."], "caution": "Some of these results are doubtful; see the notes after them.", "structure": {"cell": {"a": 11.286, "b": 3.605, "c": 6.189, "beta": 100.65}, "sites": [["Pd", "2a", 0, 0, 0], ["Sn", "2d", 0, 0.5, 0.5], ["S", "4i", 0.1268, 0, 0.3572], ["S", "4i", 0.3819, 0, 0.1071]], "relaxed_in": "r²SCAN+rVV10", "starting_structure": "a calculated one from the Alexandria database"}, "values": {"electron_mass_mₑ": 0.69, "electron_masses_by_direction_mₑ": {"along b": 0.41, "at 2° from [10−1]": 0.74, "at 28° from the normal to the ab plane": 1.9}, "electron_mass_within_layers_mₑ": 0.61, "electron_density_of_states_mass_mₑ": 2.3, "effective_density_of_conduction_states_at_300_K_per_cm3": 8.8e+19, "conduction_bottom_at": "near k = (0.76, 0.25, 0.22)", "distance_to_the_next_conduction_band_eV": 0.52, "hole_mass_mₑ": 0.7, "hole_masses_by_direction_mₑ": {"at 5° from a": 0.32, "at 5° from the normal to the ab plane": 1.7, "along b": 1.8}, "hole_mass_within_layers_mₑ": 1.7, "hole_density_of_states_mass_mₑ": 1.1, "effective_density_of_valence_states_at_300_K_per_cm3": 2.9e+19, "valence_top_at": "Γ", "distance_to_the_next_valence_band_eV": 0.56}, "ground_state": {"method": "r²SCAN+rVV10", "program": "dft", "energy_above_hull_meV_per_atom": 37, "magnetic_order": "none"}, "notes_on_the_results": {"notes": ["The gap of these bands, 0.68 eV, is well under HSE06's with spin–orbit coupling, 1.13, so their edges may be other states than the real ones, or have other shapes.", "The remaining notes are on the crystal's structure and ground state.", "At its size, the gap in r²SCAN+rVV10 is typically 20 to 40% too narrow, by our tests, and can be under half the real one."], "on_the_method": {"known_error": "These bands' gap is far from HSE06's, which our tests don't cover, and a light band's mass can then be off by a factor of two or more."}}, "run_times": {"this_property": ["r²SCAN+rVV10 single point with band energies, 2 runs (6 atoms, 200 k-points): 8 s (bands at 1 k-point) and 14 s (bands at 121 k-points) on 4 vCPUs (AMD EPYC).", "r²SCAN+rVV10 single point with band energies, 4 runs (6 atoms, 200 k-points): from 6 s (bands at 263 k-points) to 8 s (bands at 320 k-points) on 16 vCPUs (AMD EPYC), summing to 27 s.", "BoltzTraP2, band interpolation and Boltzmann transport (6 atoms, 3 bands, 637 irreducible k-points): 8 s on 4 vCPUs (AMD EPYC).", "Together these used 9.2 vCPU-minutes."]}}